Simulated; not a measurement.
{"formula": "Cu2NiTaO6", "space_group": "P1", "property": "band gap", "method": {"name": "HSE06, without phonons or spin–orbit coupling, but for the values that name the coupling", "program": "dft", "known_error": "In our tests on 44 magnetic insulators of 3d metals, HSE06 missed the measured gap, mostly an edge of absorption, by 0.7 eV on average, and was usually too wide."}, "notes": ["Whether the gap is direct is judged in the zone of the magnetic cell, which is twice as large as the crystal's primitive cell and folds its bands.", "HSE06 can hold up moments and open a false gap in a compound that is really a metal, as many with one d electron or a mixed valence are.", "That is with the moments along c, and is only an estimate, since a magnet's band edges may be other states in the two methods.", "The remaining notes are on the crystal's structure and ground state.", "r²SCAN binds monovalent Cu in oxides too weakly against divalent Cu and the metal, by about 0.1 eV for each Cu atom in our test against measurement. So it makes Cu₂O unstable against CuO and Cu, though the real one is stable.", "r²SCAN+U can choose the wrong magnetic order, or give one to a crystal that really has none."], "values": {"band_gap_eV": 1.71, "gap_type": "indirect", "least_direct_gap_eV": 1.77, "band_gap_with_spin_orbit_eV": 1.7, "sizes_of_the_largest_moments_within_atomic_spheres_μB": {"Ni": 1.71, "Cu": 1.0, "O": 0.24}}, "structure": {"cell": {"a": 4.99, "b": 5.139, "c": 5.41, "alpha": 63.45, "beta": 89.83, "gamma": 60.31}, "sites": [["Cu", "1a", 0, 0, 0], ["Cu", "1a", 0.4953, 0.0183, 0.4744], ["Ni", "1a", 0.7913, 0.4167, 0.3872], ["Ta", "1a", 0.2837, 0.4322, 0.8741], ["O", "1a", 0.1087, 0.4925, 0.1939], ["O", "1a", 0.2205, 0.8853, 0.7019], ["O", "1a", 0.3894, 0.9228, 0.1804], ["O", "1a", 0.5935, 0.2056, 0.7021], ["O", "1a", 0.703, 0.2073, 0.1885], ["O", "1a", 0.9028, 0.5461, 0.667]], "relaxed_in": "r²SCAN+U (U = 2.4 eV on Ni)", "starting_structure": "a calculated one from the Alexandria database"}, "ground_state": {"method": "r²SCAN+U", "program": "dft", "energy_above_hull_meV_per_atom": 85, "band_gap_eV": 0.38, "band_gap_with_spin_orbit_eV": 0.37, "magnetic_order": "antiferromagnetic"}, "notes_on_the_results": {"notes": ["The gap with spin–orbit coupling is HSE06's, less the 0.01 eV that the coupling takes from the gap in r²SCAN+U on this structure."]}, "run_times": {"this_property": ["HSE06 single point with band energies (20 atoms, 40 k-points, bands at 10 k-points, spin-polarised): 89 s on 16 vCPUs (AMD EPYC)."]}}